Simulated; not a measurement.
{"formula": "BiCoSeO6", "space_group": "P-31c", "property": "magnetic ground state among collinear orders", "method": {"name": "r²SCAN+U (U = 2.3 eV on Co)", "program": "dft", "known_error": "On oxides and halides with a U in our tests, it told rightly whether a magnet has a net moment or is an antiferromagnet in 158 of 184, missed measured ordered moments by 0.3 μB on average, and gave an order to 10 of 11 that really have none. Its competing phases and elements may have used one too. Put on one zero, their energies agreed within 0.13 meV per atom in nine of ten, but about one magnetic run in fifty ended in another state."}, "notes": ["The values leave out spin–orbit coupling.", "In a compound of low-spin Fe, Co or Ni without moments, the gap in r²SCAN+U can be too wide as well as too narrow.", "With spin–orbit coupling a gap in r²SCAN+U is usually too narrow, so it needn't be nearer the real one than the gap without."], "structure": {"cell": {"a": 4.902, "c": 10.017}, "sites": [["Bi", "2b", 0, 0, 0], ["Co", "2c", "1/3", "2/3", 0.25], ["Se", "2d", "2/3", "1/3", 0.25], ["O", "12i", 0.0131, 0.3821, 0.6477]], "relaxed_in": "r²SCAN+U (U = 2.3 eV on Co)", "starting_structure": "a guess, made by putting other elements into another crystal's structure, and relaxing or resizing it with learned potentials"}, "values": {"magnetic_order": "none", "kind_of_order_is_decided_in_this_method": true, "net_moment_μB_per_formula_unit": 0.0}, "ground_state": {"method": "r²SCAN+U", "program": "dft", "energy_above_hull_meV_per_atom": 38}, "notes_on_the_results": {"notes": ["This is the lowest state found from six collinear starts. With the two compared states relaxed and with the full k-points, this state lies 519 meV per Co below parallel spins.", "A run that starts from free atoms' orbitals, with high parallel spins, ends instead in another insulating state with moments of 3.0 μB. That lies 109 meV per atom above the lowest state that a search of the orbitals finds, with both on a starting guess that a learned potential had relaxed and DFT hadn't."]}}